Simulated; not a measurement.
{"formula": "Ce4ThN5", "space_group": "I4/m", "property": "relaxed structure and formation energy", "method": {"name": "r²SCAN", "program": "our DFT code", "known_error": "On compounds other than oxides and halides in our tests, it missed measured formation enthalpies by 0.06 eV per atom and volumes by 1.6% on average. Its competing phases and elements may have used any of our builds. Put on one zero, their energies agreed within 0.13 meV per atom in nine of ten, but about one magnetic run in fifty ended in another state."}, "notes": ["A learned potential took the relaxation's first steps, and DFT finished it. No distortion of lower symmetry was looked for, except any that an order of spins or orbitals brings, so the crystal may be unstable against one.", "The values with spin–orbit coupling rest on a further run, with no atom moved and the spins started along c. All the others leave it out. In our tests on ThN and ThTe, the coupling raised the formation energy by 0.01 eV per atom in our DFT code, but by 0.06 and 0.03 in VASP.", "The hull is built from a list of measured and predicted phases of these elements, in the same method. Most of those were relaxed by a learned potential and then loosely by DFT, which in a few left the potential's cell as it was.", "In our tests the cohesive energies of Th to Cm missed by up to 1 eV per atom.", "The states at the Fermi level are averaged over about 0.1 eV.", "A label such as N1 counts that element's sites, in the structure's order.", "The formation energy is relative to fcc Ce, fcc Th and N₂ molecules.", "Our list of phases has no other structure of this formula, so none was compared.", "r²SCAN leaves the 4f electron of trivalent Ce at the Fermi level, which can make an insulator a metal. A partly filled 4f shell has several states in r²SCAN, and a calculation can end in one that is up to 0.1 eV per atom above the lowest.", "Thorium has no stable isotope, so this crystal is radioactive.", "r²SCAN can give a metal moments that are too large, or that the real one lacks, and can choose the wrong order.", "The moment on Ce is the spin alone, without the orbital moment, which opposes the spin and is usually larger."], "caution": "Some of these results are doubtful; see the notes after them.", "structure": {"cell": {"a": 8.083, "c": 5.111}, "sites": [["Ce", "8h", 0.1984, 0.4008, 0], ["Th", "2a", 0, 0, 0], ["N", "2b", 0, 0, 0.5], ["N", "8h", 0.0987, 0.7033, 0]], "relaxed_in": "r²SCAN", "before_relaxation": {"source": "a calculated one from the Alexandria database", "space_group": "I4/m", "cell": {"a": 8.027, "c": 5.082}, "sites": [["Ce", "8h", 0.1988, 0.401, 0], ["Th", "2a", 0, 0, 0], ["N", "2b", 0, 0, 0.5], ["N", "8h", 0.1003, 0.6984, 0]]}}, "values": {"formation_energy_eV_per_atom": -1.72, "energy_above_hull_meV_per_atom": 0, "cohesive_energy_eV_per_atom": 6.3, "band_gap_eV": 0.0, "states_at_fermi_level_per_eV_per_atom": 0.73, "unenhanced_sommerfeld_coefficient_mJ_per_K2_per_mol_of_atoms": 1.73, "density_g_per_cm3": 8.58, "volume_Å3_per_atom": 16.7, "magnetic_order": "ferromagnetic", "kind_of_order_is_decided_in_this_method": false, "net_moment_μB_per_formula_unit": 3.11, "formation_energy_with_spin_orbit_eV_per_atom": -1.722, "band_gap_with_spin_orbit_eV": 0.0, "states_at_fermi_level_with_spin_orbit_per_eV_per_atom": 0.74, "dimensions_of_bonding": 3, "is_polar": false, "nearest_neighbours_Å": {"Th–N": 2.53, "Ce–N": 2.54}, "neighbours": {"Ce": "6 N at 2.54 to 2.58 Å, 9 Ce (1 at 3.59, 4 at 3.60 and 4 at 3.63 Å) and 3 Th (1 at 3.61 and 2 at 3.62 Å) [CeN₆ octahedron]", "Th": "6 N (4 at 2.53 and 2 at 2.56 Å) and 12 Ce (4 at 3.61 and 8 at 3.62 Å) [ThN₆ octahedron]", "N1": "2 Th at 2.56 Å and 4 Ce at 2.57 Å", "N2": "1 Th at 2.53 Å and 5 Ce at 2.54 to 2.58 Å"}, "lowest_mixture_of_other_formulas": [{"formula": "Ce5ThN6", "space_group": "C2/m", "share_of_atoms": 0.6, "formation_energy_eV_per_atom": -1.716, "structure_is_from": "Alexandria"}, {"formula": "Ce3ThN4", "space_group": "Pm-3m", "share_of_atoms": 0.4, "formation_energy_eV_per_atom": -1.724, "structure_is_from": "Alexandria"}], "energy_above_that_mixture_meV_per_atom": -1}, "notes_on_the_results": {"notes": ["Through its 6 N, Ce shares edges with 9 Ce and 3 Th, and corners with 5 Ce (Ce–N–Ce 178 to 180°) and 1 Th. Through its 6 N, Th shares edges with 12 Ce, and corners with 4 Ce and 2 Th (Th–N–Th 180°).", "The relaxed crystal is itself among the listed phases, one from Alexandria.", "The magnetic order is undecided, since the lowest states are too close to rank with confidence."]}, "run_times": {"relaxation_and_ground_state": ["The learned potential PET-MAD, first guess at the structure, which DFT may not use (10 atoms): 9 s on 4 vCPUs (AMD EPYC).", "Our DFT code, r²SCAN single point, 3 runs (10 atoms): from 18 s (81 k-points, spin-polarised) to 23 s (256 k-points, spin-polarised, light settings) on 4 vCPUs (Intel Xeon), summing to 59 s.", "Our DFT code, r²SCAN single point, 15 runs (spin-polarised): from 15 s (10 atoms, 256 k-points, light settings) to 1.9 min (20 atoms, 360 k-points) on 16 vCPUs (Intel Xeon), summing to 8.1 min.", "Our DFT code, r²SCAN relaxation, 3 runs (spin-polarised): from 8 s (10 atoms, 256 k-points, 6 steps) to 2.5 min (20 atoms, 360 k-points, 4 steps) on 16 vCPUs, summing to 4.2 min.", "Our DFT code, r²SCAN single point with band energies (10 atoms, 720 k-points, bands at 191 k-points, spin-polarised): 21 s on 16 vCPUs (Intel Xeon).", "Our DFT code, r²SCAN single point with density of states (10 atoms, 6×6×6 k-mesh, 12×12×12 k-mesh for the density of states, spin-polarised): 19 s on 16 vCPUs (Intel Xeon).", "Our DFT code, r²SCAN+SOC single point with density of states (10 atoms, 6×6×6 k-mesh, 12×12×12 k-mesh for the density of states): 95 s on 16 vCPUs (Intel Xeon).", "Together these used 4.0 vCPU-hours."]}}